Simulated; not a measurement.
{"formula": "HfV2", "space_group": "Fd-3m", "property": "a calculation that gave no result", "of": "relaxed structure and ground state", "method": {"name": "OFR2", "program": "VASP 6.6.1", "in_general": "The crystal is relaxed with density functional theory in VASP, a plane-wave PAW code, using OFR2, a meta-GGA functional that takes the density's Laplacian in place of the orbitals' kinetic energy, with spin. DFT starts from a learned potential's guess (PET-MAD or PET-OMat) where that lies near the starting structure, and from the starting structure too where the guess goes far. A few collinear magnetic orders are tried wherever a moment survives, and the relaxation keeps the starting symmetry unless such an order lowers it. All this is at 0 K, for perfectly ordered crystals, without zero-point energy, spin–orbit coupling, a Hubbard U or long-range dispersion forces. VASP gives the energies, forces and stresses, and our own optimiser moves the atoms and the cell, with the stress corrected for the finite cutoff. In our tests 14 of 17 magnets with up to four atoms gave a result, for 4 to 38 core-hours each, and most larger ones hadn't after three hours on 16 CPUs. Its stress missed its energy's slope by enough to move the volumes of elemental H, Mn and Fe by 4 to 5%, and its forces on Zr were noisy by up to 0.08 eV/Å. Two elements that it doesn't take here converged in it to energies that seem too low by over 0.1 eV per atom, and a compound could do the same."}, "notes": ["Its times may leave out other runs that it had begun."], "structure": {"relaxed_in": null, "starting_structure": "a measured one from the Crystallography Open Database", "before_relaxation": {"space_group": "Fd-3m", "origin_choice": 2, "cell": {"a": 7.387}, "sites": [["Hf", "8a", 0.125, 0.125, 0.125], ["V", "16d", 0.5, 0.5, 0.5]]}}, "notes_on_the_results": {"notes": ["The electrons settled in another state when the bands were calculated."]}, "run_times": {"this_calculation": ["VASP, OFR2 single point, 10 runs: from 1.7 min (6 atoms, 6×6×6 k-mesh, light settings) to 36 min (6 atoms, 8×8×8 k-mesh, spin-polarised) on 4 vCPUs (AMD EPYC), summing to 1.9 h.", "The learned potential PET-OMat, finite-difference Hessian to precondition DFT's relaxation, 4 runs (6 atoms): 9 to 10 s each on 4 vCPUs, summing to 37 s.", "VASP, OFR2 relaxation, 3 runs (6 atoms, spin-polarised): from 21 min (8×8×8 k-mesh, 3 steps) to 36 min (6×6×6 k-mesh, 5 steps) on 16 vCPUs, summing to 88 min.", "VASP, OFR2 relaxation (6 atoms, 6×6×6 k-mesh, 3 steps): 4.5 min on 4 vCPUs (AMD EPYC).", "VASP, OFR2 single point with band energies (6 atoms, 8×8×8 k-mesh, bands at 51 k-points): 3.6 min on 4 vCPUs (AMD EPYC).", "VASP, OFR2 single point with band energies (6 atoms, 8×8×8 k-mesh, bands at 51 k-points, spin-polarised): 6.7 min on 16 vCPUs (AMD EPYC).", "Together these used 33 vCPU-hours."]}}